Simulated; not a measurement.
{"material": "amorphous SiO₂/largely crystalline HfO₂ with an oxide layer of 75% V and 25% Nb", "family": "dipole layers between amorphous silica and largely crystalline hafnia", "design": {"dopant": "V", "codopant": "Nb", "share": 25}, "added_cations_1e14_per_cm2": {"Nb": 1.81, "V": 5.44}, "method": "Learned potentials made this structure. NEP89 quenched the two films, and PET-MAD relaxed them, and then, with every mass set to 25 u, melted the middle of the stack at 5000 K, held it at 3200 K for 4.5 ps, cooled it to 1400 K in 9 ps and then to 100 K, and relaxed it. r²SCAN at 500 eV (PAW, Γ point, dipole correction) then relaxed it for up to 12 steps, towards 0.12 eV/Å. Atoms tagged 0 stayed where the potentials put them, and those tagged 2 moved as one body. The undoped stacks' and crystalline oxides' values were calculated beforehand in the DFT code, with the same PAW files. A threshold shift is the vacuum step of a blank, which is the same stack with a layer of HfO₂, less this stack's.", "check_against_measurements": "This method missed its check: for six elements, differences between mean shifts were 0.32 V off, where 0.25 was allowed and predicting no change gives 0.44. That supports a large change's direction, and not its size. The other quantities are unchecked. No measured shift was compared for Nb. No measured shift was compared for V.", "limits": "There is no silicon channel, gate metal or fixed charge, and the layer was put at the interface by hand. The potentials have no explicit long-range electrostatics. PET-MAD's energies favour large dipoles more than r²SCAN's do, so it probably exaggerates differences between layers. The slab's free faces can set its gap. The melt's height is fixed by an assumed volume for each oxide, which the added thickness mostly repeats.", "note": "This is one small glass. Its step scatters from glass to glass by 0.6 to 1.2 V, depending on the layer, so only the mean of many is a prediction. A state's shares are as the DFT code divides it among the atoms, and another division would give other shares.", "zero_of_the_shifts": "The blank only adds HfO₂ to HfO₂, which should shift nothing, yet its vacuum step lies 0.26 ± 0.05 V from that of the stack with no layer, for an unknown cause. So the zero of these shifts is unsure by about that much, and those from the blank were mostly more negative than the measured ones.", "threshold_shift_of_all_cells_V": {"mean": -0.271, "standard_error": 0.072, "cells": 125, "mean_from_the_stack_with_no_layer": -0.012}, "r2SCAN": {"vacuum_step_hafnia_less_silica_eV": -1.442, "slab_gap_eV": 2.817, "highest_filled_state_shares": {"Si": 0.0, "O": 0.95, "Hf": 0.04, "Nb": 0.0, "V": 0.0}, "lowest_empty_state_shares": {"Si": 0.0, "O": 0.27, "Hf": 0.04, "Nb": 0.0, "V": 0.69}, "threshold_shift_V": 0.48, "largest_force_left_eV_per_angstrom": 0.089, "dopants": {"Nb": {"effective_coordination_number": 5.18, "oxygen_bond_angstrom": 1.937, "share_of_its_oxygens_on_Si": 0.09, "share_of_its_oxygens_on_Hf": 0.73}, "V": {"effective_coordination_number": 3.81, "oxygen_bond_angstrom": 1.713, "share_of_its_oxygens_on_Si": 0.36, "share_of_its_oxygens_on_Hf": 0.44}}, "Si_O_Si_bridges": 43, "oxygens_on_one_Si": 10, "O_O_bonds": 0}, "structure_from_the_learned_potentials": {"cell_angstrom": [10.5, 10.5, 30.0], "elements": "Si O Si O O Si Si O Si O O O O Si O Si O O O O Si O Si O O Si Si Si O O O O Si O O Si O O O Si O O O Si O Si O O O O O O O Si Si O O O O O O O Si Si Si O Si O O Si O O Hf Hf Hf Hf Hf O O O Hf Hf O Hf Hf O O O O O O Hf O O O O O O Hf Hf O Hf O O O O O O Hf O O O Hf O Hf O Hf Hf O O O O O Hf O Hf O O O O O Hf Hf O Hf Hf O O O O O O O O O Nb O O O O V V V O V O O O O Nb O O O O V O V O O O O O", "tags": "1111001010010000000001011110000101010010101000101011001100011111111100112221222221112211211212121111121211121212221211212212121212211221211121221111111111111111111111111111", "positions_angstrom": [[7.981, 5.261, 8.743], [4.629, 2.025, 12.458], [0.69, 1.21, 11.598], [0.422, 0.362, 12.954], [0.617, 8.298, 5.801], [5.634, 7.336, 8.481], [5.918, 6.053, 13.317], [6.863, 6.361, 8.931], [0.631, 0.581, 14.567], [8.092, 10.269, 7.877], [0.619, 5.64, 5.936], [4.913, 7.994, 9.804], [3.835, 1.949, 5.31], [0.667, 4.243, 6.766], [4.625, 6.351, 7.655], [8.202, 0.136, 6.282], [4.425, 3.103, 7.552], [7.179, 9.641, 5.47], [0.771, 4.534, 8.365], [8.822, 2.155, 8.511], [4.677, 1.736, 8.39], [8.358, 4.653, 10.187], [8.435, 2.931, 7.144], [2.679, 9.392, 9.41], [3.976, 2.467, 15.255], [1.158, 7.313, 11.334], [3.751, 1.222, 11.33], [1.352, 7.004, 6.396], [7.817, 1.752, 6.159], [5.42, 7.312, 5.309], [9.778, 3.491, 6.444], [0.432, 8.466, 10.414], [3.579, 0.453, 5.953], [8.86, 8.728, 12.897], [2.006, 3.444, 6.334], [3.671, 8.768, 10.526], [9.753, 10.49, 5.802], [1.272, 7.04, 8.03], [2.744, 7.721, 11.39], [5.799, 8.831, 5.875], [4.092, 10.106, 11.398], [2.869, 7.014, 5.848], [2.229, 1.655, 11.682], [7.788, 0.97, 8.925], [6.238, 1.427, 8.714], [0.658, 9.84, 6.298], [6.732, 5.679, 11.981], [2.009, 0.063, 5.744], [9.322, 6.118, 8.373], [0.725, 9.852, 7.907], [7.969, 0.823, 10.528], [8.153, 0.912, 13.121], [3.978, 0.544, 7.531], [3.627, 3.347, 6.156], [10.234, 5.955, 13.73], [0.561, 0.456, 10.184], [5.976, 8.555, 7.468], [4.214, 4.76, 5.557], [7.401, 4.099, 7.667], [9.491, 6.733, 14.999], [0.637, 6.97, 12.832], [4.0, 1.812, 9.849], [8.0, 4.685, 11.759], [0.369, 5.988, 8.892], [8.403, 1.779, 11.786], [4.993, 7.366, 13.186], [1.078, 9.624, 9.451], [1.344, 4.417, 21.021], [4.566, 9.791, 5.392], [4.319, 6.324, 6.052], [9.961, 2.27, 11.604], [0.78, 5.998, 10.447], [6.873, 4.382, 23.159], [9.46, 2.628, 24.258], [4.21, 9.631, 24.251], [2.643, 4.357, 19.056], [9.462, 9.628, 24.255], [8.313, 0.882, 24.683], [5.464, 6.129, 22.675], [2.742, 6.131, 22.87], [1.626, 4.382, 23.162], [5.402, 5.951, 20.686], [4.072, 4.462, 20.591], [0.036, 2.644, 20.572], [9.459, 6.127, 24.257], [5.504, 4.384, 24.634], [9.372, 4.331, 20.394], [7.778, 7.936, 17.066], [0.254, 7.884, 24.624], [7.253, 9.466, 14.893], [5.239, 7.826, 16.145], [1.626, 7.882, 23.154], [9.781, 3.991, 16.958], [8.312, 4.382, 24.686], [4.112, 7.383, 19.962], [0.253, 4.377, 24.632], [1.416, 2.692, 19.163], [4.262, 0.957, 20.753], [4.722, 7.055, 17.95], [2.707, 1.074, 19.38], [2.302, 0.838, 17.401], [6.875, 7.876, 23.156], [7.691, 5.268, 16.72], [2.739, 2.634, 22.874], [6.653, 0.751, 20.689], [6.435, 6.202, 18.948], [8.65, 9.655, 19.291], [0.215, 2.624, 22.676], [5.343, 2.727, 20.426], [7.994, 6.127, 22.864], [6.548, 7.904, 21.023], [5.461, 2.64, 22.674], [6.877, 0.881, 23.156], [2.739, 9.632, 22.862], [10.291, 9.59, 20.627], [5.502, 0.883, 24.623], [6.409, 9.671, 16.693], [5.108, 9.552, 20.492], [8.313, 7.874, 24.683], [9.316, 2.381, 18.812], [7.989, 2.633, 22.869], [3.063, 7.885, 24.681], [9.33, 0.944, 20.818], [4.21, 2.633, 24.26], [1.354, 7.93, 21.041], [1.624, 0.881, 23.156], [9.138, 6.215, 18.872], [3.063, 0.88, 24.682], [3.986, 5.319, 17.913], [0.212, 9.632, 22.67], [5.504, 7.882, 24.627], [7.861, 7.766, 19.306], [8.417, 4.278, 18.542], [3.062, 4.385, 24.691], [4.212, 6.132, 24.26], [0.038, 6.105, 20.522], [5.462, 9.627, 22.667], [4.609, 9.977, 14.833], [7.563, 0.567, 17.489], [6.598, 4.354, 21.099], [0.219, 6.127, 22.677], [2.754, 3.806, 13.259], [0.253, 0.876, 24.63], [7.986, 9.629, 22.874], [9.923, 10.173, 15.142], [7.995, 1.073, 19.239], [4.851, 0.316, 17.202], [5.204, 4.686, 13.817], [7.574, 3.149, 12.051], [0.588, 4.865, 14.577], [2.147, 8.115, 19.198], [4.162, 3.262, 13.665], [0.587, 3.722, 15.94], [3.934, 2.653, 18.937], [4.366, 8.271, 14.626], [0.838, 9.167, 18.893], [2.892, 7.958, 17.694], [5.999, 8.922, 18.697], [2.857, 7.888, 14.798], [3.482, 0.803, 16.006], [1.558, 6.255, 19.152], [0.517, 2.118, 15.143], [2.132, 0.094, 14.844], [6.948, 6.485, 14.511], [7.975, 6.652, 15.868], [6.885, 2.846, 19.036], [8.602, 9.901, 13.932], [9.303, 7.786, 20.832], [3.223, 9.572, 19.698], [1.892, 3.984, 16.903], [9.175, 5.212, 12.743], [1.352, 0.809, 20.953]]}, "structure_after_r2SCAN": {"cell_angstrom": [10.5, 10.5, 30.0], "elements": "Si O Si O O Si Si O Si O O O O Si O Si O O O O Si O Si O O Si Si Si O O O O Si O O Si O O O Si O O O Si O Si O O O O O O O Si Si O O O O O O O Si Si Si O Si O O Si O O Hf Hf Hf Hf Hf O O O Hf Hf O Hf Hf O O O O O O Hf O O O O O O Hf Hf O Hf O O O O O O Hf O O O Hf O Hf O Hf Hf O O O O O Hf O Hf O O O O O Hf Hf O Hf Hf O O O O O O O O O Nb O O O O V V V O V O O O O Nb O O O O V O V O O O O O", "tags": "1111001010010000000001011110000101010010101000101011001100011111111100112221222221112211211212121111121211121212221211212212121212211221211121221111111111111111111111111111", "positions_angstrom": [[7.983, 5.267, 8.721], [4.788, 1.886, 12.428], [0.812, 1.133, 11.572], [0.51, 0.072, 12.753], [0.617, 8.298, 5.801], [5.634, 7.336, 8.481], [6.023, 5.706, 13.336], [6.863, 6.361, 8.931], [0.697, 0.206, 14.371], [8.092, 10.269, 7.877], [0.619, 5.64, 5.936], [4.952, 7.956, 9.831], [3.835, 1.949, 5.31], [0.667, 4.243, 6.766], [4.625, 6.351, 7.655], [8.202, 0.136, 6.282], [4.425, 3.103, 7.552], [7.179, 9.641, 5.47], [0.771, 4.534, 8.365], [8.822, 2.155, 8.511], [4.677, 1.736, 8.39], [8.409, 4.594, 10.121], [8.435, 2.931, 7.144], [2.726, 9.254, 9.317], [4.051, 2.043, 15.205], [1.167, 7.304, 11.335], [3.799, 1.187, 11.328], [1.352, 7.004, 6.396], [7.817, 1.752, 6.159], [5.42, 7.312, 5.309], [9.778, 3.491, 6.444], [0.474, 8.512, 10.45], [3.579, 0.453, 5.953], [8.792, 8.508, 12.72], [2.006, 3.444, 6.334], [3.684, 8.716, 10.498], [9.753, 10.49, 5.802], [1.272, 7.04, 8.03], [2.758, 7.701, 11.399], [5.799, 8.831, 5.875], [4.075, 10.065, 11.349], [2.869, 7.014, 5.848], [2.317, 1.645, 11.819], [7.788, 0.97, 8.925], [6.238, 1.427, 8.714], [0.658, 9.84, 6.298], [6.746, 5.438, 11.932], [2.009, 0.063, 5.744], [9.316, 6.134, 8.345], [0.725, 9.852, 7.907], [8.039, 0.721, 10.5], [8.243, 0.731, 13.093], [3.978, 0.544, 7.531], [3.627, 3.347, 6.156], [10.35, 5.723, 13.651], [0.814, 0.511, 10.1], [5.976, 8.555, 7.468], [4.214, 4.76, 5.557], [7.401, 4.099, 7.667], [9.652, 6.413, 14.982], [0.691, 6.847, 12.823], [3.987, 1.8, 9.85], [8.071, 4.533, 11.686], [0.357, 5.99, 8.872], [8.496, 1.629, 11.779], [4.853, 6.801, 13.2], [1.151, 9.599, 9.42], [1.37, 3.856, 20.83], [4.566, 9.791, 5.392], [4.319, 6.324, 6.052], [10.048, 2.141, 11.635], [0.759, 6.022, 10.423], [6.904, 3.813, 22.966], [9.491, 2.059, 24.065], [4.241, 9.062, 24.057], [2.697, 3.802, 18.867], [9.493, 9.059, 24.062], [8.344, 0.313, 24.49], [5.495, 5.56, 22.482], [2.773, 5.562, 22.677], [1.657, 3.812, 22.969], [5.452, 5.378, 20.504], [4.112, 3.902, 20.4], [0.076, 2.115, 20.362], [9.49, 5.558, 24.064], [5.535, 3.815, 24.441], [9.403, 3.802, 20.178], [7.812, 7.505, 16.929], [0.285, 7.314, 24.431], [7.24, 9.199, 14.765], [5.229, 7.316, 15.998], [1.658, 7.313, 22.961], [9.825, 3.554, 16.75], [8.343, 3.812, 24.493], [4.156, 6.814, 19.788], [0.284, 3.808, 24.438], [1.466, 2.142, 18.963], [4.306, 0.387, 20.547], [4.778, 6.481, 17.786], [2.747, 0.512, 19.169], [2.243, 0.306, 17.206], [6.906, 7.307, 22.962], [7.708, 4.821, 16.5], [2.77, 2.064, 22.681], [6.704, 0.221, 20.509], [6.5, 5.646, 18.766], [8.692, 9.122, 19.127], [0.246, 2.054, 22.483], [5.382, 2.158, 20.229], [8.025, 5.558, 22.671], [6.586, 7.333, 20.839], [5.492, 2.07, 22.481], [6.908, 0.312, 22.963], [2.77, 9.063, 22.669], [10.334, 9.045, 20.434], [5.534, 0.314, 24.43], [6.348, 9.2, 16.548], [5.117, 8.976, 20.313], [8.344, 7.305, 24.49], [9.347, 1.87, 18.596], [8.02, 2.064, 22.676], [3.094, 7.316, 24.488], [9.378, 0.416, 20.618], [4.241, 2.064, 24.067], [1.403, 7.365, 20.85], [1.655, 0.312, 22.963], [9.187, 5.703, 18.672], [3.094, 0.311, 24.488], [4.057, 4.745, 17.73], [0.243, 9.063, 22.477], [5.535, 7.313, 24.434], [7.903, 7.241, 19.148], [8.433, 3.775, 18.334], [3.094, 3.816, 24.498], [4.242, 5.563, 24.067], [0.076, 5.562, 20.326], [5.493, 9.058, 22.474], [4.605, 9.495, 14.772], [7.557, 0.034, 17.338], [6.639, 3.79, 20.908], [0.25, 5.558, 22.484], [3.081, 3.767, 13.343], [0.284, 0.307, 24.437], [8.017, 9.06, 22.68], [9.977, 9.812, 14.939], [8.041, 0.553, 19.063], [4.803, -0.171, 17.126], [5.598, 4.282, 13.995], [7.665, 2.997, 11.985], [0.676, 4.526, 14.382], [2.185, 7.54, 19.013], [4.388, 3.01, 13.75], [0.639, 3.341, 15.724], [3.974, 2.096, 18.739], [4.253, 7.794, 14.57], [0.856, 8.562, 18.696], [2.941, 7.364, 17.524], [6.008, 8.38, 18.534], [2.744, 7.458, 14.832], [3.485, 0.356, 15.873], [1.61, 5.687, 18.97], [0.592, 1.748, 14.931], [2.19, -0.315, 14.623], [7.113, 6.354, 14.37], [8.097, 6.25, 15.763], [6.919, 2.314, 18.843], [8.58, 9.641, 13.809], [9.345, 7.241, 20.663], [3.246, 9.007, 19.502], [1.939, 3.515, 16.706], [9.247, 5.065, 12.657], [1.391, 0.242, 20.743]]}, "run_times": ["melt and quench of 2 cells with the learned potential PET-MAD, 64 runs (172 atoms): 3,737 to 7,446 s each on 4 vCPUs (AMD EPYC, Intel Xeon).", "r²SCAN relaxation, 128 runs (172 atoms): 113 to 1,363 s each on 16 vCPUs (AMD EPYC, Intel Xeon).", "HSE06 single point, 4 runs (172 atoms): 660 to 1,230 s each on 16 vCPUs (AMD EPYC, Intel Xeon)."]}